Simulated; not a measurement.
{"formula": "SrBiAuTe3", "space_group": "P2_1/m", "property": "band gap under pressure", "method": {"name": "r²SCAN+rVV10, from cells of slightly less and more volume with the shape and atoms relaxed, at 0 K", "program": "dft", "known_error": "In our tests of r²SCAN on nine mostly stiff crystals without moments, the gap's dE/d ln V was on average 1.0 eV from the measured one and its dE/dP 7 meV per GPa, though a soft crystal's error per GPa can be many times that."}, "notes": ["The remaining notes are on the crystal's structure and ground state.", "The ground state's two gaps alone don't show whether spin–orbit coupling has inverted the bands.", "Without spin–orbit coupling, the gap in r²SCAN+rVV10 of a compound of Pb, Bi or Po can be far wider than the real one, as it is in PbTe and Bi₂Te₃.", "With spin–orbit coupling a gap in r²SCAN+rVV10 is usually too narrow, unless the bands are inverted, so it needn't be nearer the real one than the gap without."], "caution": "Some of these results are doubtful; see the notes after them.", "values": {"gap_slope_with_pressure_meV_per_GPa": 65.0, "gap_slope_with_log_volume_eV": -2.35, "least_direct_gap_slope_with_log_volume_eV": null, "hydrostatic_bulk_modulus_GPa": 36.2}, "structure": {"cell": {"a": 8.918, "b": 4.442, "c": 9.868, "beta": 100.74}, "sites": [["Sr", "2e", 0.1698, 0.25, 0.2656], ["Bi", "2e", 0.6646, 0.25, 0.1517], ["Au", "2e", 0.0693, 0.25, 0.5791], ["Te", "2e", 0.0993, 0.25, 0.8761], ["Te", "2e", 0.5815, 0.25, 0.8338], ["Te", "2e", 0.7414, 0.25, 0.476]], "relaxed_in": "r²SCAN+rVV10", "starting_structure": "a calculated one from the Alexandria database"}, "ground_state": {"method": "r²SCAN+rVV10", "program": "dft", "energy_above_hull_meV_per_atom": 73, "band_gap_eV": 0.76, "band_gap_with_spin_orbit_eV": 0.07, "magnetic_order": "none"}, "notes_on_the_results": {"notes": ["With 2% less and more volume (steps of 0.02 in ln V), and the shape and atoms relaxed, the pressure changes by +0.76 and −0.69 GPa, which is a bulk modulus of 36.2 GPa. Each 1% of volume changes a by 0.59%, b by 0.21% and c by 0.19%, and the angles too.", "The r²SCAN+rVV10 gap changes by +47 meV when squeezed and by −47 meV when stretched, so dE/d ln V is −2.35 eV and dE/dP is 65.0 meV per GPa.", "The least direct gap changes by +22 meV when squeezed and by −40 meV when stretched. Those make no single slope. The squeezed side alone gives a dE/d ln V of −1.11 eV and the stretched side −1.99, and neither counts as a result.", "Spin–orbit coupling more than halves the gap in r²SCAN+rVV10, so these values, which leave it out, may be far off."]}, "run_times": {"this_property": ["r²SCAN+rVV10 relaxation in a fixed cell, 9 runs (12 atoms, 100 k-points): from 16 s (3 steps) to 62 s (8 steps) on 16 vCPUs, summing to 4.6 min.", "r²SCAN+rVV10 single point with band energies, 3 runs (12 atoms, 72 k-points, bands at 37 k-points): 8 to 11 s each on 16 vCPUs (AMD EPYC), summing to 30 s.", "Together these used 81 vCPU-minutes."]}}